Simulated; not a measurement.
{"material": "amorphous Ge₂₀S₄₂Te₃₈", "nominal_atomic_percent": {"Ge": 20.0, "S": 42.0, "Te": 38.0}, "how_its_cells_were_made": "A learned potential (a NEP) cooled 6 melts of about 100 atoms (starting temperature 1200 K) at 0.7 K/ps, under 0.3 GPa, and another, PET-MAD, annealed them. VASP, in r²SCAN+rVV10 without spin, then relaxed each glass's atoms and volume at 0 K. The melts were cooled under a load, which was chosen to bring six trial glasses near their measured densities. So fast a quench leaves more disorder than a real glass has, and the composition may really crystallise or unmix.", "caution": "Some of these results are doubtful; see the notes after them.", "cell": "Number 5 of 6. One cell's values scatter about the glass's.", "atoms_in_the_cell": {"Ge": 20, "S": 42, "Te": 38}, "structure": {"method": "A learned potential's quench, last relaxed in r²SCAN+rVV10 by our DFT code.", "cubic_cell_side_angstrom": 14.549, "positions_angstrom": {"Ge": [[11.89, 7.03, 9.77], [11.69, 1.44, 7.3], [11.88, 4.25, 12.35], [1.18, 10.49, 7.0], [11.86, 3.13, 4.32], [12.03, 1.66, 10.98], [12.65, 6.1, 6.31], [12.04, 12.39, 11.37], [13.12, 9.57, 4.98], [12.63, 4.89, 1.24], [10.26, 0.41, 2.76], [10.81, 9.8, 9.57], [8.06, 2.32, 7.32], [12.81, 13.16, 1.32], [7.98, 14.2, 1.0], [2.81, 14.4, 12.23], [1.18, 7.45, 5.43], [10.77, 12.91, 8.35], [12.34, 10.33, 1.67], [0.19, 13.41, 13.14]], "S": [[12.41, 6.37, 11.84], [11.09, 5.16, 4.93], [10.33, 10.94, 11.45], [11.97, 8.19, 6.34], [13.21, 2.28, 5.86], [1.1, 8.29, 7.48], [13.14, 3.11, 2.51], [12.41, 5.35, 8.41], [13.68, 11.53, 12.61], [3.09, 6.85, 4.53], [11.22, 13.98, 6.46], [8.61, 13.48, 3.04], [10.38, 3.18, 11.1], [11.11, 11.88, 0.62], [10.97, 4.39, 14.38], [7.34, 3.62, 5.7], [12.36, 8.38, 0.66], [8.05, 13.06, 13.62], [11.44, 10.27, 3.72], [1.4, 11.59, 8.92], [12.91, 9.03, 9.65], [10.13, 10.86, 7.7], [2.97, 10.81, 5.68], [0.74, 14.51, 11.3], [9.78, 7.81, 9.58], [0.31, 8.78, 3.86], [11.14, 14.36, 12.0], [9.74, 1.02, 0.67], [13.84, 11.33, 6.12], [10.17, 2.97, 7.7], [13.08, 1.38, 9.05], [13.54, 2.77, 12.19], [0.08, 5.49, 5.54], [6.98, 3.04, 9.16], [12.3, 14.22, 3.21], [14.45, 5.26, 0.03], [9.89, 2.11, 4.15], [2.23, 13.02, 13.93], [3.14, 1.89, 13.13], [12.76, 12.47, 9.3], [13.61, 0.17, 0.0], [14.26, 11.52, 1.78]], "Te": [[3.76, 5.41, 0.52], [8.76, 8.11, 1.86], [3.34, 3.58, 7.49], [6.81, 9.82, 12.44], [2.15, 5.3, 11.59], [1.3, 13.78, 7.92], [4.68, 13.41, 10.72], [4.34, 5.96, 6.52], [3.96, 14.49, 8.12], [4.62, 11.11, 7.43], [11.78, 6.92, 2.64], [5.15, 8.56, 8.69], [7.45, 6.71, 3.84], [8.48, 6.2, 12.58], [7.04, 10.35, 9.76], [4.98, 8.03, 1.13], [7.05, 10.28, 1.86], [5.45, 0.35, 1.0], [6.95, 5.42, 8.57], [2.36, 2.6, 2.8], [1.4, 5.74, 1.94], [5.77, 12.17, 13.55], [3.09, 9.66, 0.03], [4.4, 12.96, 2.72], [3.01, 0.32, 4.25], [7.06, 2.37, 13.23], [7.5, 14.35, 7.25], [4.83, 2.75, 11.68], [7.19, 4.76, 0.03], [3.36, 9.25, 11.83], [6.17, 6.32, 11.04], [8.12, 8.63, 5.69], [5.4, 2.0, 5.2], [1.05, 7.83, 11.48], [8.89, 14.14, 9.65], [6.51, 10.62, 4.76], [1.28, 4.18, 9.25], [4.89, 3.81, 2.98]]}}, "density": {"method": "The volume that VASP's r²SCAN+rVV10 gave after the learned potential's quench.", "known_error": "It was about 4% under the measured density in 32 chalcogenide glasses and films.", "g_per_cm3": 4.12}, "thermal_conductivity": {"method": "Calculated by the harmonic theory of Allen and Feldman, in r²SCAN+rVV10 without spin, by our plane-wave PAW DFT code. That relaxed the cell's atoms again at its volume, to 0.003 eV/Å, and found its force constants by perturbation theory, at 300 eV and Γ. They were interpolated to 4×4×4 wavevectors, with the long-ranged forces of the Born charges. A mode's diffusivity sums its couplings to the others by the heat flux, and we gave that sum's delta function a Gaussian's standard deviation of 0.45 meV, which is four spacings of the lower half of the modes. The modes have Bose–Einstein statistics, and the structure is frozen at every temperature. Anharmonicity, the long free paths of sound waves, any electrons' heat and a film's interfaces are left out.", "known_error": "It usually reads low, and it failed its check on changes. For about 35 chalcogenide glasses and films at room temperature, it gave a median of about 0.75 of the measured value, and 0.6 to 1.15 for eight in ten. Most bulk selenides read about 0.7, as did Ge₂Sb₂Te₅, the best-measured film, while one laboratory's films and two Te-rich glasses mostly read high. It followed the changes among bulk Ge–Ga–Se glasses, but among like tellurides it did worse than assuming none. Other temperatures are unchecked, and many such glasses soften or crystallise below 600 K.", "at_300_k_w_per_m_k": 0.163, "along_x_y_and_z_at_300_k_w_per_m_k": [0.117, 0.194, 0.178], "by_temperature_w_per_m_k": {"100 K": 0.138, "150 K": 0.151, "200 K": 0.157, "250 K": 0.161, "300 K": 0.163, "400 K": 0.166, "500 K": 0.167, "600 K": 0.167}}, "dielectric_response": {"method": "Perturbation theory in r²SCAN+rVV10 by our DFT code, on one shifted k-point, with the ions' part from the harmonic modes at Γ. One soft mode can dominate that part in a cell.", "known_error": "These weren't checked against measurements, and defect levels in a quenched cell's gap can inflate them. In 99 chalcogenide cells the electronic constant was a median 6% above that of a method in VASP, and the static one 9%. In this cell, the program warned that the k-points may be too few for this response.", "electronic_dielectric_constant": 8.43, "static_dielectric_constant": 13.6, "mean_born_charges_e": {"Ge": 2.79, "S": -1.52, "Te": 0.21}}, "notes_on_the_results": {"caution": ["Some or all of this glass's cells have partly unmixed, into domains about as wide as a cell. So the values can depend on the cell's size, and needn't be a uniform glass's. "]}, "run_times": ["r²SCAN+rVV10 relaxation, perturbation theory with a field and Allen–Feldman sums in our DFT code (100 atoms): 872 s on 16 vCPUs (Intel Xeon)."]}